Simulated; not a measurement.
{"series": "A radical breaks one of a surface atom's bonds (the etchant: H; the surface: Ge(100)-(2×1), with one Br on each dimer atom; the site: 1; the atom's end groups at first: Br; the atom that the radical attacks: the reacting one; the kind of bond: one to the solid; the earlier steps' gas: Br₂)", "what_changes": "the number of earlier steps on that atom, and where an atom has unlike bonds the one that breaks", "about": "These values are gathered from the members' own records, and the series may have further members that aren't given here. A pair of members is compared in the methods that have both. The methods disagree on it if two put it in opposite orders, each by more than any stated margin, and it's otherwise too close to tell if one is within that margin. Signs are counted likewise. A percentage is null where the mean size is within the margin. Agreement between methods doesn't show that they're right.", "quantities": [{"quantity": "the reaction energy, in eV", "methods_and_checks": [{"for": ["0, (*Ge)₂(*GeBr)GeBr, bond to *Ge (a back bond)"], "about": "Plane-wave PAW DFT on slabs in VASP 6.6.1, with no zero-point terms. A learned potential proposed the structures, r²SCAN+rVV10 converged them, and any other method is a single point on those. For five abstractions of H from silanes and germane by H or Br atoms in the gas, whose measured activation energies are 0.03 to 0.22 eV, r²SCAN+rVV10 and HSE06-D3(BJ) gave no barrier, and CCSD(T) on r²SCAN+rVV10's paths was 67% too low, so all missed our mark. The highest step of one atom's removal didn't predict the measured activation energies of eight whole etches of Si and SiO₂, and missed our mark. Three of those, all by halogens or their atoms, had a stage for which no path to a stable product was found, and the other five were off by 0.8 eV on average (about 80%). These checks, and any counts of repeated searches, are from calculations in our DFT code, another code. The quickest 26 of 28 steps that were searched afresh in both codes had the same sort of outcome, though in one a search found only a part of the path. Their r²SCAN+rVV10 barriers and other energies differed by a mean 0.018 eV (under 2%), and by at most 0.05 eV but for two reaction energies (0.13 and 0.28 eV), whose searches probably found different products. The other 2 weren't compared. RPBE has no dispersion term, so can put a state that dispersion binds, as it does a large adsorbed molecule, far too high. The methods' agreement is therefore also counted without it. A value “on a cluster” is a hybrid's on the slab, corrected to the named method on a cluster that is cut from it, and so isn't independent of that hybrid's."}, {"for": ["0, (*Ge)₂(*GeBr)GeBr, bond to *GeBr (a dimer bond)"], "about": "Plane-wave PAW DFT on slabs in VASP 6.6.1, with no zero-point terms. A learned potential proposed the structures, r²SCAN+rVV10 converged them, and any other method is a single point on those. For five abstractions of H from silanes and germane by H or Br atoms in the gas, whose measured activation energies are 0.03 to 0.22 eV, r²SCAN+rVV10 and HSE06-D3(BJ) gave no barrier, and CCSD(T) on r²SCAN+rVV10's paths was 67% too low, so all missed our mark. The highest step of one atom's removal didn't predict the measured activation energies of eight whole etches of Si and SiO₂, and missed our mark. Three of those, all by halogens or their atoms, had a stage for which no path to a stable product was found, and the other five were off by 0.8 eV on average (about 80%). These checks, and any counts of repeated searches, are from calculations in our DFT code, another code. The quickest 26 of 28 steps that were searched afresh in both codes had the same sort of outcome, though in one a search found only a part of the path. Their r²SCAN+rVV10 barriers and other energies differed by a mean 0.018 eV (under 2%), and by at most 0.05 eV but for two reaction energies (0.13 and 0.28 eV), whose searches probably found different products. The other 2 weren't compared. RPBE has no dispersion term, so can put a state that dispersion binds, as it does a large adsorbed molecule, far too high. The methods' agreement is therefore also counted without it."}], "members": [{"member": "0, (*Ge)₂(*GeBr)GeBr, bond to *Ge (a back bond)", "note": "Its own record lists a doubt. A search for the etchant's first reaction there has a record of its own.", "r²SCAN+rVV10": -0.93, "HSE06-D3(BJ)": -0.84, "rev-vdW-DF2": -1.1, "RPBE": -0.69, "ωB97M-V on a cluster": -0.95}, {"member": "0, (*Ge)₂(*GeBr)GeBr, bond to *GeBr (a dimer bond)", "note": "Its own record lists a doubt. A search for the etchant's first reaction there has a record of its own. It's to the lowest product found. The first search's product gives -1.12 eV in r²SCAN+rVV10.", "r²SCAN+rVV10": -1.42, "HSE06-D3(BJ)": -1.33, "rev-vdW-DF2": -1.57, "RPBE": -1.14}], "agreement": {"margin": 0.03, "all methods but RPBE and ωB97M-V on a cluster": {"on_each_member's_sign": {"agree": 2, "disagree": 0}, "on_each_pair's_order": {"agree": 1, "disagree": 0}}, "all methods": {"on_each_member's_sign": {"agree": 2, "disagree": 0}, "on_each_pair's_order": {"agree": 1, "disagree": 0}}, "HSE06-D3(BJ) against r²SCAN+rVV10": {"on_each_member's_sign": {"agree": 2, "disagree": 0}, "on_each_pair's_order": {"agree": 1, "disagree": 0}, "mean_difference": 0.09, "mean_absolute_difference_as_percent_of_the_mean_size": 7.7, "mean_absolute_difference_in_changes_between_members_as_percent_of_their_mean_size": 0.0}, "rev-vdW-DF2 against r²SCAN+rVV10": {"on_each_member's_sign": {"agree": 2, "disagree": 0}, "on_each_pair's_order": {"agree": 1, "disagree": 0}, "mean_difference": -0.16, "mean_absolute_difference_as_percent_of_the_mean_size": 13.6, "mean_absolute_difference_in_changes_between_members_as_percent_of_their_mean_size": 4.1}, "RPBE against r²SCAN+rVV10": {"on_each_member's_sign": {"agree": 2, "disagree": 0}, "on_each_pair's_order": {"agree": 1, "disagree": 0}, "mean_difference": 0.26, "mean_absolute_difference_as_percent_of_the_mean_size": 22.1, "mean_absolute_difference_in_changes_between_members_as_percent_of_their_mean_size": 8.2}}}]}